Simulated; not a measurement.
{"title": "First ligand exchange, on amorphous SiO₂ with 4.1 OH per nm²: SiMe₃Cl binds at O–H and loses Cl as HCl", "sort": "first ligand exchange", "process": "Steps of this sort occur in an inhibitor's adsorption for area-selective deposition. These molecules and this surface are one of many combinations that were calculated for comparison, and need not be a working process.", "equation": "O–H* + SiMe₃Cl → O–SiMe₃* + HCl", "notation": "A star marks what is bound to the surface. Me is methyl.", "surface": "amorphous SiO₂ with 4.1 OH per nm²", "molecules": ["SiMe₃Cl, chlorotrimethylsilane", "HCl, hydrogen chloride"], "series": [{"series": "on several surfaces: SiMe₃Cl binds at X–H and loses Cl as HCl", "what_changes": "the surface", "here": "amorphous SiO₂ with 4.1 OH per nm²"}, {"series": "on amorphous SiO₂ with 4.1 OH per nm²: SiMe₃L binds at O–H and loses L as HL", "what_changes": "the ligand L", "here": "Cl"}, {"series": "on amorphous SiO₂ with 4.1 OH per nm²: a precursor of Si binds at O–H and loses Cl as HCl", "what_changes": "the rest of the precursor", "here": "SiMe₃Cl"}, {"series": "on amorphous SiO₂ with 4.1 OH per nm²: SiMe₃Cl binds at O–H and loses L as HL", "what_changes": "which ligand L reacts", "here": "Cl"}], "method": {"slab": "The slab was cut from a glass that the learned potential PET-MAD-S 1.6 quenched from the melt, and that r²SCAN+rVV10 relaxed to zero stress. Its lower part is held, and the cut bonds there are capped with H or OH. That potential chose which silanols to condense, and annealed the top, and r²SCAN+rVV10 then chose among several forms. This is one patch of 1.5 nm² of one glass, whose sites differ from each other and from other patches'. It has strained small rings, and hollows about 5 Å deep. For this record DFT relaxed all but the 34 held atoms of the slab's 101 (Si₂₉H₁₂O₆₀), in a periodic cell of 12.05 by 12.04 Å at 91° (1.45 nm²) that is 27.5 Å high.", "dft": "Plane-wave PAW DFT in our DFT code, with a cutoff of 540 eV (around which the plane waves fade out), the Γ point alone, Gaussian smearing of 0.01 eV and a dipole correction. Each gas is one molecule in a box, at the same cutoff. Structures were converged on r²SCAN+rVV10's own forces, to 0.03 eV/Å unless a doubt says otherwise, by our optimiser, in which a learned potential only chooses the next point. Each energy is then a single point with a search for lower electronic states, magnetic ones included. The values in HSE06-D3(BJ), rev-vdW-DF2, RPBE and ωB97M-V are such single points on r²SCAN+rVV10's structures, and not those methods' own minima or saddles. RPBE has no dispersion term, so can put a state that dispersion binds, as it does a large adsorbed molecule, far too high.", "search": "Paths were searched with the potential PET-MAD (PET-MAD-S 1.6, learned from r²SCAN without spin), with D3(BJ) added. From 7 choices of reacting atoms it relaxed 223 poses with the bonds half made, tried to climb from 33 of them to saddles, and drove the bonds from 20 other starts, and found 35 paths, repeats included. The choices were of these sorts: at an OH bonded to one Si, with that group's own hydrogen; at an OH bonded to one Si, whose proton is passed on by an OH bonded to one Si. A second learned potential made 190 further searches for saddles and relaxed 200 poses of the adsorbed gas. The path that is given began as the second potential's proposal. 7 of the lowest paths were then tried in DFT. The record gives one that runs downhill from the gas if there is one, and otherwise the lowest, preferring those without side reactions. Each saddle has a negative curvature in DFT, and was followed down on both sides. A lower path, or another reaction altogether, may exist. Any barrier between the gas and the path's start wasn't searched for in DFT.", "clusters": "A value “on a cluster” is the slab's in ωB97M-V, plus the named method's less ωB97M-V's on C3H13ClOSi2, which is cut from each structure around the reacting atoms, with H on its 3 cut bonds. A gas is its own cluster. Those runs are our DFT code's, all-electron and scalar-relativistic, with the functionals in x2c-TZVPPall with added diffuse functions, and with no counterpoise correction. CCSD(T) is on restricted Hartree–Fock orbitals, with a frozen core and frozen natural orbitals, in x2c-TZVPPall, and MP2 adds the step to x2c-QZVPPall with diffuse functions, without extrapolating. Whatever the cluster leaves out, such as most of a molecule's binding by dispersion, stays the hybrid's. As a test of the cut, the change from r²SCAN+rVV10 to ωB97M-V in the barrier differs by 0.06 eV between cluster and slab, or 4% of that value.", "zero_point_terms": "They are harmonic, from the vibrations of 17 atoms at and around the reacting bonds, with all the others held. Each is for r²SCAN+rVV10's own states, and needn't suit a method whose value is between others.", "warnings": "The optimiser's points go through the program's interface for dynamics, which can warn of a trajectory's energy whenever the search jumps to an unrelated structure. A real change of electronic state at a given structure shows against its single point, and is then listed as a doubt."}, "known_errors": ["This sort of step missed our check against measurements. Against 4 measured apparent activation energies, of silanes with silica's OH and of water with Al–CH₃, with zero-point terms added, r²SCAN+rVV10 was off by 0.27 eV on average (31% of their mean size), and too low in 2. On the same structures the error was 0.26 eV (30%) in HSE06-D3(BJ), 0.28 eV (33%) in rev-vdW-DF2, 0.48 eV (56%) in RPBE. Of 5 differences over 0.3 eV between those cases, r²SCAN+rVV10 had the right sign in 3, and was off by 0.45 eV (55%) on average. One reference was measured in supercritical CO₂, and one is our slope through two measured rates. No barrier of a metal precursor, or on a nitride, was checked. As a rough test of energies, one molecule's ligand exchanges in r²SCAN+rVV10 released this share of a whole cycle's measured heat, which includes the film's condensation: 72% for Al₂O₃.", "In 97 random steps of this kind, searched with one potential, a second search with twice the tries found a path more than 0.1 eV lower, or one with no barrier, in 16, where barriers averaged 0.9 eV. Three slower ones hadn't ended, and neither search can find a mechanism that wasn't among its routes.", "On our structures, mostly of non-metals, VASP's single points repeated 133 of r²SCAN+rVV10's barriers to 0.008 eV on average (1% of their mean size), and 159 reaction energies to 0.012 eV (1%). A finer k-mesh moved such values by under 0.01 eV on average (under 1%), and by 0.17 eV at most.", "Energies are electronic ones, extrapolated to no smearing, with no zero-point, thermal or entropy terms and no spin–orbit coupling. They hold for this slab and coverage, and the slab's size wasn't varied for this case."], "reacting_bonds": {"site_and_mechanism": "at an OH bonded to one Si, with that group's own hydrogen", "bonds_to_form": ["H101–Cl115", "Si102–O100"], "bonds_to_break": ["O100–H101", "Si102–Cl115"]}, "outcome": "One saddle was found on the path.", "values": [{"quantity": "barrier", "definition": "The energy of the saddle less that of the adsorbed complex. The path itself starts 0.25 eV above the latter, and no barrier between those two was calculated.", "eV": {"r²SCAN+rVV10": 1.25, "CCSD(T) on a cluster": 1.38, "HSE06-D3(BJ)": 1.42, "rev-vdW-DF2": 1.29, "RPBE": 1.31, "ωB97M-V": 1.3}, "agreement": "The slab's 4 methods with dispersion span 0.17 eV, or 14% of r²SCAN+rVV10's value.", "zero_point_term_to_add_eV": {"r²SCAN+rVV10": 0.02}}, {"quantity": "saddle's energy from the gas", "definition": "The energy of the saddle less that of the reactants apart. It's negative where the saddle lies below the gas's level.", "eV": {"r²SCAN+rVV10": 0.44, "CCSD(T) on a cluster": 0.56, "HSE06-D3(BJ)": 0.46, "rev-vdW-DF2": 0.48, "RPBE": 1.46, "ωB97M-V": 0.46}, "agreement": "The slab's 4 methods with dispersion agree on the sign, and span 0.04 eV, or 9% of r²SCAN+rVV10's value. RPBE, without dispersion, has the same sign as r²SCAN+rVV10.", "zero_point_term_to_add_eV": {"r²SCAN+rVV10": 0.04}}, {"quantity": "reverse barrier", "definition": "The energy of the saddle less that of the path's end.", "eV": {"r²SCAN+rVV10": 0.99, "CCSD(T) on a cluster": 1.15, "HSE06-D3(BJ)": 1.05, "rev-vdW-DF2": 0.99, "RPBE": 1.12, "ωB97M-V": 1.02}, "agreement": "The slab's 4 methods with dispersion span 0.06 eV, or 6% of r²SCAN+rVV10's value.", "zero_point_term_to_add_eV": {"r²SCAN+rVV10": 0.08}}, {"quantity": "largest rise", "definition": "Each method's own largest rise from one state to a later one, between the reactants and the products, among the states that it calculated. In r²SCAN+rVV10 it's from the adsorbed complex to the saddle.", "eV": {"r²SCAN+rVV10": 1.25, "CCSD(T) on a cluster": 1.38, "HSE06-D3(BJ)": 1.42, "rev-vdW-DF2": 1.29, "RPBE": 1.46, "ωB97M-V": 1.3}, "agreement": "The slab's 4 methods with dispersion span 0.17 eV, or 14% of r²SCAN+rVV10's value.", "zero_point_term_to_add_eV": {"r²SCAN+rVV10": 0.02}}, {"quantity": "adsorption energy", "definition": "The energy of the adsorbed complex less that of the reactants apart. It's negative where the gas binds, before it reacts. Only places near the reacting sites were searched.", "eV": {"r²SCAN+rVV10": -0.81, "CCSD(T) on a cluster": -0.83, "HSE06-D3(BJ)": -0.96, "rev-vdW-DF2": -0.8, "RPBE": 0.15, "ωB97M-V": -0.84}, "agreement": "The slab's 4 methods with dispersion agree on the sign, and span 0.16 eV, or 20% of r²SCAN+rVV10's value. RPBE, without dispersion, has the opposite sign to r²SCAN+rVV10.", "zero_point_term_to_add_eV": {"r²SCAN+rVV10": 0.02}}, {"quantity": "reaction energy", "definition": "The energy of the products apart less that of the reactants apart. It's negative where the step releases energy. The surface after was relaxed from this path's end, and may not be in its lowest form.", "eV": {"r²SCAN+rVV10": -0.21, "CCSD(T) on a cluster": -0.33, "HSE06-D3(BJ)": -0.29, "rev-vdW-DF2": -0.22, "RPBE": 0.2, "ωB97M-V": -0.28}, "agreement": "The slab's 4 methods with dispersion agree on the sign, and span 0.08 eV, or 38% of r²SCAN+rVV10's value. RPBE, without dispersion, has the opposite sign to r²SCAN+rVV10.", "zero_point_term_to_add_eV": {"r²SCAN+rVV10": -0.12}}, {"quantity": "reaction energy to the lowest product found", "definition": "The same equation's energy, to the lowest product of a separate search over sites and conformers, which a learned potential proposed and DFT relaxed. No path to that product was calculated. This case's series take this value. Its route or site, before it relaxed: at an OH bonded to one Si, with that group's own hydrogen. In it O92 is bonded to Si71 and Si102; Si102 is bonded to O92, C103, C107 and C111. It's the lower of the two in r²SCAN+rVV10, but in RPBE the product of the plain reaction energy lies lower.", "eV": {"r²SCAN+rVV10": -0.32, "HSE06-D3(BJ)": -0.37, "rev-vdW-DF2": -0.29, "RPBE": 0.27, "ωB97M-V": -0.35}, "agreement": "The slab's 4 methods with dispersion agree on the sign, and span 0.08 eV, or 25% of r²SCAN+rVV10's value. RPBE, without dispersion, has the opposite sign to r²SCAN+rVV10."}, {"quantity": "reaction energy before anything leaves", "definition": "The energy of the path's end less that of the reactants apart.", "eV": {"r²SCAN+rVV10": -0.55, "CCSD(T) on a cluster": -0.6, "HSE06-D3(BJ)": -0.59, "rev-vdW-DF2": -0.51, "RPBE": 0.33, "ωB97M-V": -0.56}, "agreement": "The slab's 4 methods with dispersion agree on the sign, and span 0.08 eV, or 15% of r²SCAN+rVV10's value. RPBE, without dispersion, has the opposite sign to r²SCAN+rVV10.", "zero_point_term_to_add_eV": {"r²SCAN+rVV10": -0.05}}, {"quantity": "desorption energy of what leaves", "definition": "The energy of the products apart less that of the path's end. It includes the surface's relaxation afterwards, and no barrier to it was searched for.", "eV": {"r²SCAN+rVV10": 0.34, "CCSD(T) on a cluster": 0.27, "HSE06-D3(BJ)": 0.3, "rev-vdW-DF2": 0.28, "RPBE": -0.13, "ωB97M-V": 0.28}, "agreement": "The slab's 4 methods with dispersion agree on the sign, and span 0.06 eV, or 18% of r²SCAN+rVV10's value. RPBE, without dispersion, has the opposite sign to r²SCAN+rVV10.", "zero_point_term_to_add_eV": {"r²SCAN+rVV10": -0.07}}], "rate_constants": {"about": "log₁₀ of rates in s⁻¹ over one saddle at one site, by harmonic transition-state theory. Each takes its method's energies, and r²SCAN+rVV10's quantum vibrations of the atoms that the zero-point terms cover, with those under 50 cm⁻¹ raised to that. The spread is that of the methods with dispersion. It isn't the whole error, since tunnelling, other paths, anharmonic motion and the other atoms' entropy are left out. None is given where a barrier is too low for the theory, or from a molecule that the method binds by under 3kT. They haven't been checked against measurements, and aren't rates of growth or etching.", "tables": [{"of": "From the gas over the saddle. It's for a free site and an ideal gas at 1 Torr, and holds while adsorbed molecules mostly desorb again. None is given where they would mostly fill the site.", "rates": [{"celsius": 100, "log10_per_second": {"r²SCAN+rVV10": -6.9, "CCSD(T) on a cluster": -8.4, "HSE06-D3(BJ)": null, "rev-vdW-DF2": -7.4, "RPBE": -20.6, "ωB97M-V": -7.2}}, {"celsius": 200, "log10_per_second": {"r²SCAN+rVV10": -5.4, "CCSD(T) on a cluster": -6.6, "HSE06-D3(BJ)": -5.6, "rev-vdW-DF2": -5.9, "RPBE": -16.2, "ωB97M-V": -5.6}, "spread_in_decades": 1.2}, {"celsius": 300, "log10_per_second": {"r²SCAN+rVV10": -4.4, "CCSD(T) on a cluster": -5.4, "HSE06-D3(BJ)": -4.6, "rev-vdW-DF2": -4.8, "RPBE": -13.4, "ωB97M-V": -4.6}, "spread_in_decades": 1.0}, {"celsius": 400, "log10_per_second": {"r²SCAN+rVV10": -3.7, "CCSD(T) on a cluster": -4.6, "HSE06-D3(BJ)": -3.9, "rev-vdW-DF2": -4.0, "RPBE": -11.3, "ωB97M-V": -3.9}, "spread_in_decades": 0.9}]}, {"of": "From the adsorbed complex over the saddle. The molecule can desorb instead, so this doesn't rank gases by how readily they react.", "rates": [{"celsius": 100, "log10_per_second": {"r²SCAN+rVV10": -5.6, "CCSD(T) on a cluster": -7.3, "HSE06-D3(BJ)": -7.9, "rev-vdW-DF2": -6.0, "RPBE": null, "ωB97M-V": -6.3}, "spread_in_decades": 2.3}, {"celsius": 200, "log10_per_second": {"r²SCAN+rVV10": -2.0, "CCSD(T) on a cluster": -3.4, "HSE06-D3(BJ)": -3.8, "rev-vdW-DF2": -2.4, "RPBE": null, "ωB97M-V": -2.5}, "spread_in_decades": 1.8}, {"celsius": 300, "log10_per_second": {"r²SCAN+rVV10": 0.3, "CCSD(T) on a cluster": -0.8, "HSE06-D3(BJ)": -1.2, "rev-vdW-DF2": 0.0, "RPBE": null, "ωB97M-V": -0.1}, "spread_in_decades": 1.5}, {"celsius": 400, "log10_per_second": {"r²SCAN+rVV10": 2.0, "CCSD(T) on a cluster": 1.0, "HSE06-D3(BJ)": 0.7, "rev-vdW-DF2": 1.7, "RPBE": null, "ωB97M-V": 1.6}, "spread_in_decades": 1.3}]}, {"of": "Backwards from the path's end over the saddle. The molecule can desorb instead, so this doesn't rank gases by how readily they react.", "rates": [{"celsius": 100, "log10_per_second": {"r²SCAN+rVV10": -2.8, "CCSD(T) on a cluster": -5.0, "HSE06-D3(BJ)": -3.5, "rev-vdW-DF2": -2.8, "RPBE": null, "ωB97M-V": -3.2}, "spread_in_decades": 2.2}, {"celsius": 200, "log10_per_second": {"r²SCAN+rVV10": 0.2, "CCSD(T) on a cluster": -1.5, "HSE06-D3(BJ)": -0.3, "rev-vdW-DF2": 0.3, "RPBE": null, "ωB97M-V": -0.1}, "spread_in_decades": 1.8}, {"celsius": 300, "log10_per_second": {"r²SCAN+rVV10": 2.2, "CCSD(T) on a cluster": 0.8, "HSE06-D3(BJ)": 1.7, "rev-vdW-DF2": 2.2, "RPBE": null, "ωB97M-V": 1.9}, "spread_in_decades": 1.4}, {"celsius": 400, "log10_per_second": {"r²SCAN+rVV10": 3.6, "CCSD(T) on a cluster": 2.4, "HSE06-D3(BJ)": 3.2, "rev-vdW-DF2": 3.6, "RPBE": null, "ωB97M-V": 3.4}, "spread_in_decades": 1.2}]}]}, "notes": ["The search met a form of the surface 0.02 eV below the one that it began from, and energies count from the lower. A state that doesn't share that form may be too high by about as much."], "states": {"about": "All of these are r²SCAN+rVV10's, unless a key names another method. An atom's number is its place in the cell, and a bonded neighbour is any atom within about 1.3 times the sum of the covalent radii, which at a saddle can be a mere contact. Energies count from the surface before the step, with any arriving gas far away. An imaginary wavenumber is from DFT's curvature along a direction that the optimiser's model gave, so its size is a lower limit. Stiff vibrations are the harmonic ones above 1300 cm⁻¹, of the atoms around the reacting bonds alone. A slab's gap and edges are those of the whole thin slab at its k-points, surface states and underside included, so they aren't the material's own. Where a molecule has no bound empty level, its LUMO is a state of its box. The dipole is the whole cell's, and is positive where its positive end is on top.", "in_order": [{"state": "the surface before the step", "is": "a minimum", "lengths_Å": {"O100–H101": 0.97}, "stiff_vibrations_per_cm": [3635], "bonded_neighbours_Å": {"O100": "H101 0.97, Si79 1.61", "H101": "O100 0.97"}, "bader_charges_e": {"O100": -1.47, "H101": 0.64}, "gap_eV": {"r²SCAN+rVV10": 6.19, "HSE06-D3(BJ)": 7.31}, "band_edges_from_the_vacuum_eV": {"r²SCAN+rVV10": {"highest_filled": -7.92, "lowest_empty": -1.73}, "HSE06-D3(BJ)": {"highest_filled": -8.86, "lowest_empty": -1.55}}, "dipole_e_Å": -0.34}, {"state": "the arriving gas", "is": "a molecule of SiC₃H₉Cl", "lengths_Å": {"Si102–Cl115": 2.08}, "bonded_neighbours_Å": {"Si102": "C111 1.86, C107 1.86, C103 1.86, Cl115 2.08", "Cl115": "Si102 2.08"}, "bader_charges_e": {"Si102": 2.96, "Cl115": -0.81}, "homo_lumo_gap_eV": {"r²SCAN+rVV10": 7.09, "HSE06-D3(BJ)": 7.36}}, {"state": "the adsorbed complex", "is": "a minimum off the path, the lowest that was found with the gas whole, which may lie at another site", "energy_eV": -0.81, "lengths_Å": {"Si102–Cl115": 2.15, "Cl115–H101": 2.21, "Cl115–H93": 2.35}, "bonded_neighbours_Å": {"H93": "O92 0.96", "H101": "O100 0.97", "Si102": "C111 1.85, C107 1.85, C103 1.85, Cl115 2.15", "Cl115": "Si102 2.15"}, "bader_charges_e": {"H93": 0.62, "H101": 0.63, "Si102": 2.93, "Cl115": -0.79, "sum over the atoms from the gas": 0.06}, "gap_eV": {"r²SCAN+rVV10": 6.02, "HSE06-D3(BJ)": 6.87}, "dipole_e_Å": -0.47}, {"state": "the path's start", "is": "a minimum", "energy_eV": -0.56, "lengths_Å": {"H101–Cl115": 3.3, "Si102–O100": 3.59, "O100–H101": 0.97, "Si102–Cl115": 2.12}}, {"state": "the saddle", "is": "a saddle", "energy_eV": 0.44, "lengths_Å": {"H101–Cl115": 2.26, "Si102–O100": 2.04, "O100–H101": 0.99, "Si102–Cl115": 2.6}, "angles_deg": {"O100–H101–Cl115": 113, "Si102–Cl115–H101": 63, "H101–O100–Si102": 110, "Cl115–Si102–O100": 73}, "imaginary_wavenumber_per_cm": 124, "bonded_neighbours_Å": {"O100": "H101 0.99, Si79 1.67, Si102 2.04", "H101": "O100 0.99", "Si102": "C107 1.85, C111 1.87, C103 1.87, O100 2.04, Cl115 2.60", "Cl115": "Si102 2.60"}, "bader_charges_e": {"O100": -1.54, "H101": 0.67, "Si102": 2.9, "Cl115": -0.73}, "gap_eV": {"r²SCAN+rVV10": 5.21, "HSE06-D3(BJ)": 6.01}, "dipole_e_Å": -0.55}, {"state": "the path's end", "is": "a minimum", "energy_eV": -0.55, "lengths_Å": {"H101–Cl115": 1.31, "Si102–O100": 1.69, "O100–H101": 1.83, "Si102–Cl115": 3.8}, "bonded_neighbours_Å": {"O100": "Si79 1.62, Si102 1.69", "H101": "Cl115 1.31", "Si102": "O100 1.69, C103 1.85, C107 1.86, C111 1.86", "Cl115": "H101 1.31"}, "bader_charges_e": {"O100": -1.67, "H101": 0.37, "Si102": 3.04, "Cl115": -0.38}, "gap_eV": {"r²SCAN+rVV10": 5.86, "HSE06-D3(BJ)": 6.75}, "dipole_e_Å": -0.44}, {"state": "the surface after the step", "is": "a minimum", "lengths_Å": {"Si102–O100": 1.66}, "bonded_neighbours_Å": {"O100": "Si79 1.60, Si102 1.66", "Si102": "O100 1.66, C103 1.86, C107 1.86, C111 1.86"}, "bader_charges_e": {"O100": -1.69, "Si102": 3.06}, "gap_eV": {"r²SCAN+rVV10": 5.69, "HSE06-D3(BJ)": 6.56}, "band_edges_from_the_vacuum_eV": {"r²SCAN+rVV10": {"highest_filled": -7.42, "lowest_empty": -1.73}, "HSE06-D3(BJ)": {"highest_filled": -8.09, "lowest_empty": -1.53}}, "dipole_e_Å": -0.31}, {"state": "the leaving gas", "is": "a molecule of HCl", "lengths_Å": {"H101–Cl115": 1.28}, "stiff_vibrations_per_cm": [2968], "bonded_neighbours_Å": {"H101": "Cl115 1.28", "Cl115": "H101 1.28"}, "bader_charges_e": {"H101": 0.29, "Cl115": -0.29}, "homo_lumo_gap_eV": {"r²SCAN+rVV10": 7.77, "HSE06-D3(BJ)": 8.29}}]}, "structures": {"about": "Positions in Å of the reacting groups and the atoms that hold them, with the vacuum along +z. The slab is periodic in its plane, so two bonded atoms may be printed a cell apart. The minima and saddles are r²SCAN+rVV10's.", "the path's start": "Si79 11.19 6.59 14.84; O100 11.28 5.32 15.82; H101 10.42 4.91 16.01; Si102 13.80 3.26 17.34; C103 14.99 2.16 18.25; H104 16.01 2.36 17.90; H105 14.96 2.35 19.33; H106 14.77 1.11 18.08; C107 14.08 5.05 17.72; H108 14.08 5.23 18.79; H109 15.05 5.37 17.32; H110 13.30 5.67 17.26; C111 13.80 2.88 15.52; H112 14.73 3.22 15.06; H113 13.71 1.80 15.35; H114 12.97 3.38 15.02; Cl115 11.87 2.78 18.06", "the saddle": "Si79 11.23 6.57 14.87; O100 11.19 5.28 15.93; H101 10.27 4.93 16.06; Si102 12.46 4.43 17.29; C103 13.09 2.80 17.96; H104 14.12 2.98 18.29; H105 12.50 2.43 18.80; H106 13.12 2.03 17.19; C107 12.15 5.68 18.62; H108 11.23 5.48 19.16; H109 12.98 5.64 19.34; H110 12.10 6.70 18.22; C111 13.87 4.87 16.14; H112 14.80 4.67 16.66; H113 13.86 4.24 15.25; H114 13.89 5.92 15.83; Cl115 10.20 3.15 17.46", "the path's end": "Si79 11.49 6.20 14.90; O100 12.26 5.04 15.73; H101 10.99 4.12 16.66; Si102 13.68 4.65 16.56; C103 13.89 2.81 16.39; H104 14.87 2.51 16.76; H105 13.14 2.25 16.93; H106 13.84 2.51 15.34; C107 13.44 5.20 18.31; H108 12.57 4.71 18.78; H109 14.32 4.97 18.92; H110 13.28 6.28 18.36; C111 15.19 5.49 15.85; H112 16.03 5.14 16.46; H113 15.39 5.20 14.82; H114 15.16 6.57 15.92; Cl115 10.19 3.43 17.43"}, "run_times": ["search for the step's paths with the learned potential PET-MAD and D3(BJ) (115 atoms): 5,339 s on 16 vCPUs (AMD EPYC).", "first guesses at the step's saddles with the learned potential PET-MAD and D3(BJ) (115 atoms): 303 s on 16 vCPUs (Intel Xeon).", "searches for saddles and their ends with a learned potential, and not DFT, 3 runs (115 atoms): 56 to 297 s each on one shared H100.", "turning groups about their bonds, with no energies: 2 s on 4 vCPUs (Intel Xeon).", "relaxations with a learned potential, and not DFT, 2 runs (113 to 115 atoms): 32 to 43 s each on one shared H100.", "checks of the proposed structures with the learned potential PET-MAD and D3(BJ), 2 runs (115 atoms): 66 to 189 s each on 8 vCPUs (AMD EPYC).", "r²SCAN+rVV10 relaxation in our DFT code, with the learned potential PET-MAD choosing the steps, 11 runs (101 to 115 atoms): 30 to 94 s each on 16 vCPUs (AMD EPYC, Intel Xeon).", "r²SCAN+rVV10 single point in our DFT code, with a search for lower electronic states, 14 runs (101 to 115 atoms): 40 to 66 s each on 16 vCPUs (AMD EPYC).", "r²SCAN+rVV10 relaxation of a molecule in our DFT code, with the learned potential PET-MAD choosing the steps, 2 runs (2 to 14 atoms): 16 to 17 s each on 8 vCPUs (AMD EPYC).", "r²SCAN+rVV10 single point of a molecule in our DFT code, with a search for lower electronic states, 2 runs (2 to 14 atoms): 14 to 23 s each on 8 vCPUs (AMD EPYC).", "r²SCAN+rVV10 search for saddles and their ends in our DFT code, with the learned potential PET-MAD choosing the steps (115 atoms): 905 s on 16 vCPUs (AMD EPYC).", "search for the lowest product with the learned potential PET-MAD and D3(BJ) (115 atoms): 535 s on 16 vCPUs (AMD EPYC).", "rev-vdW-DF2 single point in our DFT code, with a search for lower electronic states, 2 runs (101 to 113 atoms): 32 to 42 s each on 16 vCPUs (AMD EPYC).", "RPBE single point in our DFT code, with a search for lower electronic states, 2 runs (101 to 113 atoms): 21 to 22 s each on 16 vCPUs (AMD EPYC).", "HSE06-D3(BJ) single point in our DFT code, with a search for lower electronic states, 2 runs (101 to 113 atoms): 12 to 13 s each on one H200.", "ωB97M-V single point in our DFT code, with a search for lower electronic states, 2 runs (101 to 113 atoms): 22 to 23 s each on one H200.", "rev-vdW-DF2 single point of a molecule in our DFT code, with a search for lower electronic states, 2 runs (2 to 14 atoms): 19 to 24 s each on 8 vCPUs (AMD EPYC, Intel Xeon).", "RPBE single point of a molecule in our DFT code, with a search for lower electronic states, 2 runs (2 to 14 atoms): 9 to 12 s each on 8 vCPUs (AMD EPYC, Intel Xeon).", "HSE06-D3(BJ) single point of a molecule in our DFT code, with a search for lower electronic states, 2 runs (2 to 14 atoms): 16 to 30 s each on 8 vCPUs (AMD EPYC, Intel Xeon).", "ωB97M-V single point of a molecule in our DFT code, with a search for lower electronic states, 2 runs (2 to 14 atoms): 49 to 75 s each on 8 vCPUs (AMD EPYC, Intel Xeon).", "rev-vdW-DF2 single points on 4 structures in our DFT code, with a search for lower electronic states (115 atoms): 127 s on 16 vCPUs (AMD EPYC).", "RPBE single points on 4 structures in our DFT code, with a search for lower electronic states (115 atoms): 92 s on 16 vCPUs (AMD EPYC).", "HSE06-D3(BJ) single points on 4 structures in our DFT code, with a search for lower electronic states (115 atoms): 63 s on one H200.", "ωB97M-V single points on 4 structures in our DFT code, with a search for lower electronic states (115 atoms): 96 s on one H200.", "r²SCAN+rVV10 force constants by finite differences in our DFT code, 5 runs (101 to 115 atoms): 104 to 788 s each on 16 vCPUs (AMD EPYC).", "r²SCAN+rVV10 force constants by finite differences in our DFT code, 2 runs (2 to 14 atoms): 40 to 308 s each on 8 vCPUs (AMD EPYC, Intel Xeon).", "single points of a molecule or a capped cluster in HSE06-D3(BJ), ωB97M-V, r²SCAN+rVV10, in a triple-zeta basis, in our DFT code, 7 runs (2 to 20 atoms): 3 to 16 s each on 8 vCPUs (AMD EPYC).", "CCSD(T) of a molecule or a capped cluster in a triple-zeta basis, with MP2 in a quadruple-zeta one, in our DFT code, 3 runs (2 to 14 atoms): 4 to 58 s each on 8 vCPUs (AMD EPYC).", "CCSD(T) of a molecule or a capped cluster in a triple-zeta basis, with MP2 in a quadruple-zeta one, in our DFT code, 4 runs (18 to 20 atoms): 39 to 65 s each on 16 vCPUs (AMD EPYC)."]}